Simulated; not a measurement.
{"formula": "Ti3Ag4", "space_group": "I4/mmm", "property": "magnetic moments under pressure", "method": {"name": "r²SCAN, from cells of slightly less and more volume with the shape and atoms relaxed, at 0 K", "program": "dft", "known_error": "In our tests of r²SCAN on three strongly magnetic metals, the net moment's fall with pressure was within 12% of the measured one in two of them, but three times too small in YFe₂, and in 29 crystals whose d ln m/d ln V was 1 or more, another meta-GGA found no magnetic order in half, and typically differed by a factor of two in the rest."}, "notes": ["The remaining notes are on the crystal's structure and ground state.", "r²SCAN can give a metal moments that are too large, or that the real one lacks, and can choose the wrong order."], "caution": "The crystal's structure or ground state is in some doubt; see the notes after the results.", "structure": {"cell": {"a": 3.315, "c": 21.512}, "sites": [["Ti", "2a", 0, 0, 0], ["Ti", "4e", 0, 0, 0.2871], ["Ag", "4e", 0, 0, 0.1422], ["Ag", "4e", 0, 0, 0.4299]], "relaxed_in": "r²SCAN", "starting_structure": "a calculated one from the Open Quantum Materials Database"}, "values": {"log_moment_slope_with_log_volume": 2.12, "hydrostatic_bulk_modulus_GPa": 124}, "ground_state": {"method": "r²SCAN", "program": "dft", "energy_above_hull_meV_per_atom": 53, "magnetic_order": "antiferromagnetic", "kind_of_order_is_decided_in_this_method": false}, "notes_on_the_results": {"notes": ["With 2% less and more volume (steps of 0.02 in ln V), and the shape and atoms relaxed, in the same magnetic order, the pressure changes by +2.61 and −2.36 GPa, which is a bulk modulus of 124 GPa. Each 1% of volume changes a by 0.32% and c by 0.37%.", "The integral of the spin density's size, which is 0.17 μB per atom, changes by −4.01% when squeezed and by +4.48% when stretched, so d ln m/d ln V is 2.12.", "The remaining notes are on the crystal's structure and ground state.", "The magnetic order is undecided, since the lowest states are too close to rank with confidence."]}, "run_times": {"this_property": ["r²SCAN relaxation in a fixed cell, 7 runs (14 atoms, 484 k-points, spin-polarised): from 15 s (1 step) to 55 s (3 steps) on 16 vCPUs, summing to 4.1 min."]}}